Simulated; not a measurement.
{"formula": "SnSe2", "space_group": "R-3m", "property": "relaxed structure and formation energy", "method": {"name": "r²SCAN+rVV10", "program": "dft", "known_error": "On layered crystals in our tests, it missed measured formation enthalpies by 0.08 eV per atom and volumes by 1.9% on average. Its competing phases and elements may have used any of our builds. Put on one zero, their energies agreed within 0.13 meV per atom in nine of ten, but about one magnetic run in fifty ended in another state."}, "notes": ["The values with spin–orbit coupling rest on a further run, with no atom moved. All the others leave it out.", "The hull is built from a list of measured and predicted phases of these elements, in the same method. Most of those were relaxed by a learned potential and then loosely by DFT, which in a few left the potential's cell as it was.", "The formation energy is relative to grey Sn and trigonal Se."], "caution": "Some of these results are doubtful; see the notes after them.", "values": {"formation_energy_eV_per_atom": -0.437, "energy_above_hull_meV_per_atom": 6, "cohesive_energy_eV_per_atom": 3.39, "band_gap_eV": 0.55, "gap_is_direct": false, "least_direct_gap_eV": 0.8, "density_g_per_cm3": 5.72, "volume_Å3_per_atom": 26.78, "magnetic_order": "none", "formation_energy_with_spin_orbit_eV_per_atom": -0.433, "band_gap_with_spin_orbit_eV": 0.56, "least_direct_gap_with_spin_orbit_eV": 0.72, "dimensions_of_bonding": 2, "is_polar": false, "nearest_neighbours_Å": {"Sn–Se": 2.71}, "neighbours": {"Sn": "6 Se at 2.71 Å [SnSe₆ octahedron]", "Se": "3 Sn at 2.71 Å"}, "shortest_distances_of_other_pairs_Å": {"Sn–Sn": 3.82}, "lowest_mixture_of_other_formulas": [{"formula": "Sn2Se3", "space_group": "Pnma", "share_of_atoms": 0.833, "formation_energy_eV_per_atom": -0.452, "structure_is_by_analogy": true}, {"formula": "Se", "share_of_atoms": 0.167}], "energy_above_that_mixture_meV_per_atom": -61}, "measured": ["Measured on SnSe2 (P-3m1): band gap 1.2 eV (300 K, optical absorption).", "Measured on SnSe2 (P-3m1): band gap 1.05 eV (approximate value).", "Measured on SnSe2 (CdI2 type (C6), P-3m1): band gap 1.0 eV (indirect).", "Measured on SnSe2 (P-3m1): cohesive energy 3.03 eV per atom (heats of formation).", "Measured on SnSe2 (trigonal, P-3m1): density 6.01 g/cm³.", "Measured on SnSe2 (P-3m1): formation enthalpy -124.7 kJ/mol (298 K).", "Measured on SnSe2 (CdI2 type, P-3m1): smallest direct gap 1.62 eV (single crystal, 300 K, forbidden direct transitions, optical absorption edge).", "Measured on SnSe2 (CdI2 type (C6), P-3m1): smallest direct gap 1.62 eV (direct transition, optical absorption).", "Measured on SnSe2 (phase not stated): smallest direct gap 1.97 eV (single crystal, 77 K, allowed direct transitions, n-type, optical absorption).", "Measured on SnSe2 (P-3m1): volume 25.73 Å³/atom (diffraction).", "Measured on SnSe2 (P-3m1): volume 25.74 Å³/atom (diffraction).", "Measured on SnSe2 (P-3m1): volume 25.64 Å³/atom (diffraction)."], "structure": {"cell": {"a": 3.824, "c": 19.029}, "sites": [["Sn", "3a", 0, 0, 0], ["Se", "6c", 0, 0, 0.2506]], "relaxed_in": "r²SCAN+rVV10", "before_relaxation": {"source": "a calculated one from the Alexandria database", "space_group": "C2/m", "cell": {"a": 6.695, "b": 3.869, "c": 7.361, "beta": 104.46}, "sites": [["Sn", "2a", 0, 0, 0], ["Se", "4i", 0.2721, 0, 0.776]]}}, "notes_on_the_results": {"notes": ["DFT reaches this structure both by itself and after a learned potential has taken the relaxation's first steps. No distortion of lower symmetry was looked for, except any that an order of spins or orbitals brings, so the crystal may be unstable against one.", "With a gap as narrow as this crystal's, r²SCAN+rVV10 can put the wrong valley lowest, as it does in Ge.", "The crystal's relaxation began in space group C2/m with 3 atoms in the primitive cell, and ended within 0.03 Å of the higher symmetry of space group R-3m.", "Through its 6 Se, Sn shares edges with 6 Sn.", "The strongest bonds, judged by their lengths, form layers, and the shortest contact between those is Se–Se at 3.88 Å.", "The crystal lies 6 meV per atom above another structure of this formula, a measured one (COD 1548807) in space group P-3m1. That structure has a formation energy of −0.443 eV per atom and 26.4 Å³ per atom, and is listed with 3 atoms in its primitive cell. On its own mesh of k-points, that structure's gap is 0.9 eV in r²SCAN+rVV10 (a full calculation, which looks between those k-points, may find it up to 1 eV narrower, or closed).", "No moments survive from a start with parallel spins.", "The band gap is indirect, from a point near k = (0.15, 0.15, 0) to the zone-boundary point k = (0, 0.5, 1). The least direct gap lies at the zone-boundary point k = (0, 0.5, 1). Here k is in the reciprocal axes of the conventional cell.", "At its size, the gap in r²SCAN+rVV10 is typically 20 to 40% too narrow, by our tests, and can be under half the real one."]}, "run_times": {"relaxation_and_ground_state": ["The learned potential PET-MAD, first guess at the structure, which DFT may not use (3 atoms): 21 s on 4 vCPUs (AMD EPYC).", "r²SCAN+rVV10 single point, 3 runs (3 atoms): from 5 s (196 k-points) to 8 s (108 k-points, spin-polarised) on 4 vCPUs, summing to 20 s.", "r²SCAN+rVV10 relaxation, 4 runs (3 atoms): from 7 s (108 k-points, 4 steps) to 19 s (256 k-points, 8 steps) on 4 vCPUs (AMD EPYC), summing to 49 s.", "r²SCAN+rVV10 single point with band energies, 2 runs (3 atoms, 256 k-points): 7 s (bands at 155 k-points) and 8 s (bands at 24 k-points) on 4 vCPUs.", "r²SCAN+rVV10+SOC single point with band energies (3 atoms, 196 k-points, bands at 11 k-points): 8 s on 4 vCPUs (AMD EPYC).", "Together these used 7.5 vCPU-minutes."]}}